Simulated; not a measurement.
{"formula": "CsSnVBr6", "space_group": "P312", "property": "Mössbauer parameters", "of": {"nucleus": "119Sn"}, "method": {"name": "r²SCAN+rVV10", "program": "dft", "known_error": "In our tests its isomer shifts missed 27 measured ones by 0.12 mm/s on average, and its splittings were typically a quarter off, and too large for tin(II)."}, "notes": ["The parameters are for atoms at rest. Velocities are for the γ ray of 23.87 keV. They are calculated without the U, on the structure and in the magnetic order that r²SCAN+U+rVV10 gave. The splitting has the sign of eQVzz, for the excited level's tabulated quadrupole moment Q of −132 mb (Stone, IAEA, INDC(NDS)-0833, 2021).", "The hyperfine field rests on the calculated magnetic order, leaves out its orbital and dipolar parts, and isn't given as a value. At Sb in Pd₂MnSb it was 15% too large (Phys. Rev. C 13, OSTI 7362589).", "The isomer shift is against CaSnO₃ or SnO₂, from the density at the nucleus by a straight line that is fitted to the measured shifts of 27 sites. How well it ranks similar crystals hasn't been tested.", "Spin–orbit coupling is left out, which can move the gradients at and beside Sn. In our tests it moved some heavy elements' by next to nothing, and Bi's in Bi₂Se₃ by over half.", "The gradients are those of the magnetic state, whose order, uneven filling of the orbitals or slight distortion can give a site a gradient or an asymmetry that the structure's symmetry forbids.", "The remaining notes are on the crystal's structure and ground state.", "In our tests on five chlorides and bromides, the gap in r²SCAN with a U was up to 1.5 eV too narrow.", "r²SCAN+U+rVV10 can choose the wrong magnetic order, or give one to a crystal that really has none."], "caution": "The crystal's structure or ground state is in some doubt; see the notes after the results.", "structure": {"cell": {"a": 6.992, "c": 8.064}, "sites": [["Cs", "1a", 0, 0, 0], ["Sn", "1d", "1/3", "2/3", 0.5], ["V", "1f", "2/3", "1/3", 0.5], ["Br", "6l", 0.3718, 0.0221, 0.6888]], "relaxed_in": "r²SCAN+U+rVV10 (U = 1 eV on V)", "starting_structure": "a calculated one from the Alexandria database"}, "values": {"sites": {"Sn": {"isomer_shift_mm_per_s": 3.38, "quadrupole_splitting_mm_per_s": -0.13, "Vzz_1e21_V_per_m2": 1.56, "asymmetry": 0, "Vzz_axis": "along c", "contact_hyperfine_field_T": null}}}, "ground_state": {"method": "r²SCAN+U+rVV10", "program": "dft", "energy_above_hull_meV_per_atom": 90, "magnetic_order": "antiferromagnetic", "kind_of_order_is_decided_in_this_method": false}, "notes_on_the_results": {"notes": ["At Sn the calculation gives a contact hyperfine field of size 370.6 T.", "By Löwdin's projections, Sn's valence shell holds 1.74 s and 1.61 p electrons, of which the p orbital along the axis of Vzz holds 0.52 electrons, and the two across it 0.54 each on average. These counts move charge from anions to cations, so they compare only between sites with like neighbours, and to about 0.03 electron. In our tests an imbalance of under 0.2 electron followed the gradient poorly. In a few test crystals an s electron was worth about +3.6 mm/s of shift, and a p electron −0.4.", "The remaining notes are on the crystal's structure and ground state.", "The magnetic order is undecided, since the lowest states are too close to rank with confidence.", "The gap depends on the order: in r²SCAN+U+rVV10 and on the same k-points, another state, with a net moment of 2.0 μB per formula unit, has a gap that is 0.06 eV narrower."]}, "run_times": {"this_property": ["r²SCAN+rVV10 single point, 3 runs (18 atoms, spin-polarised): from 90 s (16 k-points) to 4.2 min (75 k-points) on 16 vCPUs (Intel Xeon), summing to 9.1 min.", "r²SCAN+rVV10 single point with electric field gradients (18 atoms, 75 k-points, spin-polarised): 2.6 min on 16 vCPUs (Intel Xeon).", "Together these used 3.1 vCPU-hours."]}}